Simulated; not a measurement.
{"material": "amorphous SiO₂/largely crystalline HfO₂ with an oxide layer of 75% Ge and 25% Pr", "family": "dipole layers between amorphous silica and largely crystalline hafnia", "design": {"dopant": "Ge", "codopant": "Pr", "share": 25}, "added_cations_1e14_per_cm2": {"Ge": 5.44, "Pr": 1.81}, "method": "Learned potentials made this structure. NEP89 quenched the two films, and PET-MAD relaxed them, and then, with every mass set to 25 u, melted the middle of the stack at 5000 K, held it at 3200 K for 4.5 ps, cooled it to 1400 K in 9 ps and then to 100 K, and relaxed it. r²SCAN in our DFT code at 500 eV (PAW, Γ point, dipole correction) then relaxed it for up to 12 steps, towards 0.12 eV/Å. Atoms tagged 0 stayed where the potentials put them, and those tagged 2 moved as one body. The undoped stacks' and crystalline oxides' values were calculated beforehand in our DFT code, with the same PAW files. A threshold shift is the vacuum step of a blank, which is the same stack with a layer of HfO₂, less this stack's. The learned potential is poor for open 4f shells, so it melted La in place of Pr, and only the DFT relaxation tells the two apart. There Pr is trivalent, with its 4f electrons held in the core, so their levels are left out of the gap.", "check_against_measurements": "This method missed its check: for six elements, differences between mean shifts were 0.32 V off, where 0.25 was allowed and predicting no change gives 0.44. That supports a large change's direction, and not its size. The other quantities are unchecked. No measured shift was compared for Ge. No measured shift was compared for Pr.", "limits": "There is no silicon channel, gate metal or fixed charge, and the layer was put at the interface by hand. The potentials have no explicit long-range electrostatics. PET-MAD's energies favour large dipoles more than r²SCAN's do, so it probably exaggerates differences between layers. The slab's free faces can set its gap. The melt's height is fixed by an assumed volume for each oxide, which the added thickness mostly repeats.", "note": "This is one small glass. Its step scatters from glass to glass by 0.6 to 1.2 V, depending on the layer, so only the mean of many is a prediction. A state's shares are as our DFT code divides it among the atoms, and another division would give other shares.", "caution": "Some of these results are doubtful; see the notes after them.", "zero_of_the_shifts": "The blank only adds HfO₂ to HfO₂, which should shift nothing, yet its vacuum step lies 0.26 ± 0.05 V from that of the stack with no layer, for an unknown cause. So the zero of these shifts is unsure by about that much, and those from the blank were mostly more negative than the measured ones. This layer's mean shift is negative from the blank and positive from the stack with no layer, so the calculation doesn't show which way it moves a threshold.", "threshold_shift_of_all_cells_V": {"mean": -0.194, "standard_error": 0.071, "cells": 126, "mean_from_the_stack_with_no_layer": 0.079}, "r2SCAN": {"vacuum_step_hafnia_less_silica_eV": -2.457, "slab_gap_eV": 3.631, "highest_filled_state_shares": {"O": 0.95, "Si": 0.05, "Hf": 0.0, "Ge": 0.0, "Pr": 0.0}, "lowest_empty_state_shares": {"O": 0.4, "Si": 0.0, "Hf": 0.6, "Ge": 0.01, "Pr": 0.0}, "threshold_shift_V": 0.616, "largest_force_left_eV_per_angstrom": 0.088, "dopants": {"Ge": {"effective_coordination_number": 3.95, "oxygen_bond_angstrom": 1.746, "share_of_its_oxygens_on_Si": 0.1, "share_of_its_oxygens_on_Hf": 0.6}, "Pr": {"effective_coordination_number": 5.35, "oxygen_bond_angstrom": 2.438, "share_of_its_oxygens_on_Si": 0.5, "share_of_its_oxygens_on_Hf": 0.4}}, "Si_O_Si_bridges": 45, "oxygens_on_one_Si": 7, "O_O_bonds": 0}, "structure_from_the_learned_potentials": {"cell_angstrom": [10.5, 10.5, 29.0], "elements": "O Si O Si O O Si Si O Si O Si O O O O Si O O O O Si Si O O O Si O O O O O Si O O O O Si O O O O Si O O Si Si Si O O O Si O O Si O O O O O O Si Si O O O O O Si Si Si Si O Hf O O Hf O O O Hf Hf O O O Hf O Hf O Hf O O Hf O O O O Hf O O O O O Hf Hf O O Hf Hf O O Hf Hf O Hf O O Hf O O O O O O O O Hf O Hf O Hf O O O O O O Hf O O O Hf Hf Hf Ge O O O Pr O O O O O O Ge Ge O O O O Ge O O Ge Ge Pr", "tags": "00111000011111000101011110011001010101110110101111110011011000000000001111222222211212111121222212111111212122222222212111122221112212121111211111111111111111111111111", "positions_angstrom": [[10.264, 2.8, 5.31], [2.263, 7.018, 6.854], [2.659, 6.042, 13.202], [9.255, 1.216, 10.72], [4.056, 6.982, 10.64], [3.798, 2.827, 8.099], [10.419, 5.594, 7.35], [8.931, 3.667, 5.819], [3.517, 6.931, 5.851], [8.999, 6.073, 12.049], [5.994, 2.123, 9.316], [4.514, 2.769, 9.578], [1.073, 4.174, 12.291], [6.027, 10.318, 10.632], [2.628, 7.058, 8.435], [5.298, 7.05, 7.675], [6.586, 6.3, 8.267], [0.134, 0.297, 10.615], [7.691, 7.498, 8.332], [10.475, 6.532, 12.63], [1.378, 5.684, 6.671], [4.153, 1.623, 12.401], [7.412, 8.103, 13.713], [9.291, 2.643, 9.887], [3.283, 0.35, 12.923], [4.754, 1.205, 6.158], [3.985, 2.627, 6.495], [8.198, 0.547, 9.397], [3.859, 1.892, 10.801], [5.816, 10.239, 8.128], [1.142, 0.468, 5.94], [8.919, 4.464, 12.323], [9.658, 3.0, 8.38], [8.901, 6.324, 10.455], [2.437, 2.69, 5.946], [4.397, 4.288, 10.138], [10.167, 6.987, 8.126], [1.384, 5.759, 12.239], [5.217, 5.415, 12.396], [8.848, 8.413, 14.374], [7.506, 3.908, 5.032], [1.859, 8.665, 10.429], [6.589, 0.572, 9.297], [3.308, 9.922, 7.25], [3.75, 2.965, 13.29], [5.055, 7.336, 6.088], [0.58, 9.502, 9.808], [9.059, 7.372, 9.231], [6.303, 5.887, 9.821], [10.179, 2.007, 12.077], [9.682, 8.68, 9.881], [5.011, 5.643, 10.785], [1.452, 8.335, 6.346], [1.031, 9.946, 8.347], [2.572, 7.247, 10.022], [5.722, 1.307, 12.729], [5.306, 8.948, 5.864], [1.65, 6.1, 10.683], [7.759, 6.824, 12.774], [5.923, 6.235, 5.222], [10.247, 4.506, 8.532], [1.723, 9.815, 6.925], [6.281, 4.722, 5.794], [6.855, 5.044, 7.283], [4.933, 3.802, 5.866], [8.547, 2.899, 7.201], [9.44, 5.187, 6.128], [0.447, 2.175, 7.795], [0.943, 2.064, 6.225], [4.836, 10.209, 6.823], [6.697, 0.206, 12.042], [10.156, 3.477, 12.65], [7.585, 0.049, 20.355], [6.3, 8.401, 16.796], [0.498, 6.452, 23.904], [0.493, 8.893, 23.966], [9.247, 2.505, 23.543], [2.244, 6.501, 21.945], [3.993, 6.45, 23.902], [2.245, 1.253, 21.961], [2.244, 7.747, 23.535], [4.153, 5.278, 17.216], [7.551, 5.003, 20.216], [9.244, 9.226, 22.152], [0.224, 7.863, 19.859], [5.746, 2.505, 23.543], [3.903, 0.435, 20.253], [5.814, 0.774, 19.62], [9.985, 0.186, 15.322], [0.75, 4.244, 18.511], [5.741, 6.505, 21.945], [9.489, 0.424, 18.084], [0.497, 5.088, 22.427], [2.244, 3.971, 22.146], [7.495, 8.893, 23.968], [0.495, 3.65, 23.962], [7.534, 7.601, 19.735], [9.244, 7.749, 23.536], [5.216, 4.039, 18.503], [3.786, 8.283, 20.05], [5.727, 9.393, 18.8], [7.362, 10.045, 16.531], [4.037, 5.752, 20.321], [0.475, 9.233, 18.469], [3.995, 10.34, 22.444], [0.36, 0.095, 20.291], [9.247, 6.501, 21.949], [4.249, 4.788, 14.025], [7.496, 10.341, 22.446], [5.746, 3.976, 22.148], [7.496, 1.208, 23.92], [2.245, 2.503, 23.544], [0.495, 10.34, 22.444], [9.248, 3.971, 22.144], [7.498, 5.087, 22.425], [0.498, 1.206, 23.92], [3.993, 8.892, 23.964], [9.178, 6.528, 19.802], [3.996, 1.206, 23.919], [5.258, 6.858, 18.0], [2.524, 2.746, 18.464], [7.306, 2.312, 19.363], [3.682, 6.239, 15.483], [5.746, 9.23, 22.156], [7.498, 3.65, 23.958], [5.745, 1.257, 21.961], [5.744, 7.748, 23.535], [10.391, 3.112, 14.254], [3.682, 9.464, 18.293], [2.37, 5.463, 18.193], [3.994, 5.087, 22.427], [2.244, 9.226, 22.153], [3.711, 3.602, 16.125], [9.246, 1.252, 21.963], [0.69, 5.322, 20.346], [7.493, 6.453, 23.898], [8.245, 2.157, 15.938], [1.981, 1.419, 19.878], [1.997, 0.126, 18.362], [9.821, 5.564, 18.228], [3.994, 3.648, 23.96], [9.139, 1.332, 19.884], [2.303, 6.757, 19.836], [5.551, 7.281, 19.967], [7.393, 5.373, 16.165], [2.158, 8.12, 18.184], [10.2, 8.448, 16.845], [7.746, 4.23, 17.466], [1.401, 1.099, 13.96], [7.646, 6.959, 16.77], [0.237, 2.636, 19.776], [0.175, 3.239, 16.894], [2.587, 1.106, 15.879], [5.839, 4.946, 15.492], [8.155, 0.836, 11.893], [3.418, 2.1, 16.999], [9.453, 3.426, 15.705], [4.666, 1.116, 17.854], [4.331, 8.972, 16.455], [1.318, 8.98, 14.401], [8.746, 4.921, 15.158], [10.278, 8.907, 15.184], [6.815, 9.34, 12.88], [6.177, 7.894, 14.769], [6.871, 3.993, 18.933], [8.713, 0.584, 16.475], [3.564, 8.275, 14.323]]}, "structure_after_r2SCAN": {"cell_angstrom": [10.5, 10.5, 29.0], "elements": "O Si O Si O O Si Si O Si O Si O O O O Si O O O O Si Si O O O Si O O O O O Si O O O O Si O O O O Si O O Si Si Si O O O Si O O Si O O O O O O Si Si O O O O O Si Si Si Si O Hf O O Hf O O O Hf Hf O O O Hf O Hf O Hf O O Hf O O O O Hf O O O O O Hf Hf O O Hf Hf O O Hf Hf O Hf O O Hf O O O O O O O O Hf O Hf O Hf O O O O O O Hf O O O Hf Hf Hf Ge O O O Pr O O O O O O Ge Ge O O O O Ge O O Ge Ge Pr", "tags": "00111000011111000101011110011001010101110110101111110011011000000000001111222222211212111121222212111111212122222222212111122221112212121111211111111111111111111111111", "positions_angstrom": [[10.264, 2.8, 5.31], [2.263, 7.018, 6.854], [2.391, 6.071, 13.072], [9.128, 1.192, 10.696], [3.953, 6.986, 10.673], [3.798, 2.827, 8.099], [10.419, 5.594, 7.35], [8.931, 3.667, 5.819], [3.517, 6.931, 5.851], [8.764, 6.071, 11.964], [5.954, 2.145, 9.361], [4.458, 2.775, 9.585], [0.828, 4.204, 12.032], [5.885, 10.351, 10.613], [2.628, 7.058, 8.435], [5.298, 7.05, 7.675], [6.586, 6.3, 8.267], [0.052, 0.303, 10.648], [7.691, 7.498, 8.332], [10.234, 6.518, 12.576], [1.378, 5.684, 6.671], [3.964, 1.629, 12.377], [7.12, 8.082, 13.576], [9.238, 2.617, 9.864], [3.099, 0.329, 12.877], [4.754, 1.205, 6.158], [3.985, 2.627, 6.495], [8.125, 0.513, 9.417], [3.745, 1.887, 10.766], [5.816, 10.239, 8.128], [1.142, 0.468, 5.94], [8.666, 4.461, 12.236], [9.658, 3.0, 8.38], [8.822, 6.287, 10.374], [2.437, 2.69, 5.946], [4.311, 4.298, 10.12], [10.167, 6.987, 8.126], [1.134, 5.789, 12.092], [5.042, 5.392, 12.38], [8.558, 8.308, 14.263], [7.506, 3.908, 5.032], [1.852, 8.733, 10.449], [6.515, 0.589, 9.306], [3.308, 9.922, 7.25], [3.475, 2.958, 13.223], [5.055, 7.336, 6.088], [0.551, 9.532, 9.809], [9.055, 7.375, 9.209], [6.226, 5.905, 9.822], [9.986, 2.008, 12.082], [9.685, 8.662, 9.895], [4.923, 5.646, 10.767], [1.452, 8.335, 6.346], [1.031, 9.946, 8.347], [2.504, 7.293, 10.002], [5.538, 1.351, 12.726], [5.306, 8.948, 5.864], [1.461, 6.209, 10.578], [7.479, 6.851, 12.575], [5.923, 6.235, 5.222], [10.247, 4.506, 8.532], [1.723, 9.815, 6.925], [6.281, 4.722, 5.794], [6.855, 5.044, 7.283], [4.933, 3.802, 5.866], [8.547, 2.899, 7.201], [9.44, 5.187, 6.128], [0.447, 2.175, 7.795], [0.943, 2.064, 6.225], [4.836, 10.209, 6.823], [6.521, 0.266, 12.027], [9.947, 3.526, 12.526], [7.076, 0.298, 20.139], [5.88, 8.53, 16.574], [-0.031, 6.756, 23.684], [-0.036, 9.198, 23.746], [8.719, 2.81, 23.323], [1.715, 6.805, 21.726], [3.465, 6.755, 23.683], [1.716, 1.558, 21.742], [1.715, 8.051, 23.315], [3.653, 5.498, 17.074], [7.06, 5.28, 20.006], [8.715, 9.53, 21.933], [-0.27, 8.128, 19.648], [5.218, 2.81, 23.323], [3.406, 0.732, 20.064], [5.297, 1.013, 19.394], [9.586, 0.26, 15.044], [0.236, 4.503, 18.33], [5.213, 6.809, 21.725], [9.004, 0.65, 17.831], [-0.032, 5.392, 22.208], [1.716, 4.276, 21.926], [6.967, 9.198, 23.748], [-0.034, 3.954, 23.742], [7.016, 7.881, 19.493], [8.716, 8.054, 23.316], [4.742, 4.287, 18.357], [3.262, 8.578, 19.794], [5.222, 9.636, 18.557], [6.962, 10.151, 16.243], [3.508, 6.036, 20.111], [0.002, 9.501, 18.27], [3.466, 10.644, 22.224], [-0.156, 0.355, 20.078], [8.719, 6.806, 21.729], [3.935, 4.822, 13.932], [6.967, 10.646, 22.226], [5.218, 4.28, 21.928], [6.968, 1.512, 23.701], [1.717, 2.808, 23.324], [-0.034, 10.644, 22.224], [8.72, 4.276, 21.924], [6.97, 5.392, 22.205], [-0.03, 1.511, 23.7], [3.464, 9.196, 23.744], [8.661, 6.806, 19.561], [3.468, 1.51, 23.699], [4.738, 7.102, 17.806], [2.059, 3.006, 18.277], [6.79, 2.558, 19.237], [3.365, 6.404, 15.325], [5.217, 9.534, 21.936], [6.97, 3.955, 23.738], [5.217, 1.562, 21.742], [5.216, 8.052, 23.315], [10.234, 3.282, 14.142], [3.212, 9.713, 17.955], [1.85, 5.725, 17.99], [3.466, 5.392, 22.207], [1.715, 9.531, 21.933], [3.241, 3.819, 15.942], [8.717, 1.557, 21.743], [0.162, 5.601, 20.142], [6.964, 6.758, 23.679], [7.882, 2.287, 15.578], [1.484, 1.674, 19.659], [1.521, 0.374, 18.172], [9.312, 5.808, 18.02], [3.466, 3.953, 23.74], [8.634, 1.565, 19.642], [1.787, 7.049, 19.6], [5.027, 7.58, 19.748], [7.011, 5.462, 16.012], [1.67, 8.382, 17.932], [9.757, 8.633, 16.69], [7.322, 4.29, 17.296], [1.075, 1.085, 13.723], [7.17, 7.036, 16.692], [-0.275, 2.883, 19.574], [-0.308, 3.414, 16.78], [2.087, 1.286, 15.74], [5.464, 5.009, 15.363], [7.997, 0.853, 11.874], [2.911, 2.328, 16.802], [9.112, 3.551, 15.464], [4.174, 1.34, 17.629], [3.93, 9.151, 16.162], [0.985, 9.086, 14.249], [8.371, 5.056, 14.99], [9.932, 8.987, 15.014], [6.588, 9.397, 12.847], [5.847, 7.869, 14.592], [6.4, 4.223, 18.748], [8.297, 0.717, 16.172], [3.248, 8.354, 14.038]]}, "notes_on_the_results": {"known_limit": "Where our DFT code holds a lanthanide's 4f shell in the core, it uses pslibrary's PAW files with an added f projector. That projector was set by agreement with VASP, so a repeat in VASP isn't wholly independent. "}, "run_times": ["melt and quench of 2 cells with the learned potential PET-MAD, 64 runs (167 atoms): 2,354 to 7,652 s each on 4 vCPUs (AMD EPYC, Intel Xeon).", "r²SCAN relaxation in our DFT code, 128 runs (167 atoms): 115 to 1,089 s each on 16 vCPUs (AMD EPYC, Intel Xeon).", "HSE06 single point in our DFT code, 4 runs (167 atoms): 449 to 905 s each on 16 vCPUs (AMD EPYC, Intel Xeon)."]}